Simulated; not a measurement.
{"property": "core-level binding energies and their shifts (XPS)", "surface": "bare RuAl(110)", "species": "Mo(CO)6 (hexacarbonylmolybdenum), after a reaction on the surface. It is split into C5MoO5 (bonded to the surface's Al and Ru) and CO (bonded to the surface's Al and Ru). Within the adsorbate 1 Mo–C bond opened and 1 Mo–O bond formed.", "structure_from": "r²SCAN+rVV10 in our DFT code relaxed it, after a search with a learned potential. That search was for the whole adsorbate and met this product on the way, so other products may lie lower, and the barrier to it wasn't calculated. In that functional it lies at -4.89 eV from the clean slab and the free adsorbate.", "series": ["Core levels of the products of the adsorption of the metal carbonyls on bare RuAl(110), changing the metal", "Core levels of the products of the adsorption of compounds of Mo on bare RuAl(110), changing the ligands", "Core levels of the products of the adsorption of Mo(CO)6 on bare silicides and aluminides, changing the compound"], "slab": "The slab was cut from the bulk crystal, with 4 atomic layers. The lowest 2 are held at the bulk's places. Here its cell has 32 Ru, 32 Al, Mo, 6 C and 6 O in all, on 1.00 nm², which makes 1.00 of the added species per nm².", "definition": "A binding energy is the energy that takes one electron out of that atom's core shell, with the other electrons relaxed and the nuclei held, as in the main line of an X-ray photoelectron spectrum (XPS). It counts from the Fermi level. For a shift from a gas, the clean face's work function is added. A shift is this line less the other, so that a positive one is a higher binding energy. Its initial-state part is the change in the depth of the shell's Kohn–Sham level without a hole, and its final-state part is the rest, which is negative where the hole is better screened. Satellites, multiplets and vibrations are left out.", "method": "Plane-wave PAW DFT in VASP 6.6.1, in r²SCAN, RPBE and PBEsol, all on that one structure, with a cutoff of 450 eV, real-space projectors, Gaussian smearing of 0.15 eV, a Γ-centred 3×3 mesh, and the Coulomb kernel cut off across the vacuum. The PAW files are Ru, Al_GW, Mo_sv, C and O. Each energy is the difference of two self-consistent total energies, with and without the hole (ΔSCF). The hole is spherical and has no spin, and the rest of the core is frozen. The runs have no spin. The electron goes to the Fermi level. Our own classical correction, for a charge and its mirror image with the calculated dipole, takes out the repulsion of the hole's periodic images. Charges are Bader's, from critic2, and count the hole's own. They're only a rough guide to a shift, since a hole makes its atom's basin swell, and the border between two atoms of one element moves easily. So a species' gain of Bader electrons overstates what the hole draws from the slab, most of all where its atom is bonded to the surface. A bond here is a distance within about 0.4 Å of the sum of two covalent radii.", "scale": "The calculation gives only differences, so each functional is made to match one measured line of each element, which no shift depends on: Mo 3d5/2 at 227.9 eV from the Fermi level in molybdenum (as given by the X-Ray Data Booklet); O 1s at 539.9 eV in H2O gas (as given by Ozaki et al., 2016); C 1s at 290.84 eV in CH4 gas (as given by Wang and Chong, 2025); Ru 3d5/2 at 280 eV from the Fermi level in ruthenium (as given by the X-Ray Data Booklet); Al 2p3/2 at 72.7 eV from the Fermi level in aluminium (as given by Preobrajenski et al., 2021).", "known_errors": "Our lab check was on faces of metals, clean and with atoms or small molecules. r²SCAN missed 19 measured shifts of the substrate's own top atoms by 0.07 eV on average, or 20% of their mean size (RPBE by 0.06 eV and PBEsol by 0.06 eV), and by 0.1 at most, and had the right sign in 15 of the 15 of 0.2 eV or more. It missed 34 binding energies by 0.20 eV on average, or 0.05% (RPBE by 0.26 eV and PBEsol by 0.27 eV), and by 0.7 at most. In a change of those from one species or surface to another it missed by 0.29 eV, or 23% of the changes' mean size. That met our own marks. It had no case like this one, with such a species on this sort of substrate, so these values' errors may be larger. A transition metal's own line in a compound is less sure: r²SCAN missed 6 measured shifts of Ti, Cr, Fe and Co between gases by 0.45 eV on average, or 18% (HSE06 by 0.30 eV). The scale of Mo, Ru and Al is set in a metallic crystal, and carries over to other materials less well. On such scales r²SCAN's binding energies of gases were off from measurements by -0.1 to +0.1 eV for Sn, -1.2 to -0.3 eV for Ti, -1.1 to -0.3 eV for Cr, +0.3 to +0.4 eV for Fe and +0.2 to +0.9 eV for Co (at most 0.3%), and no other element was tested. A distance between such a line and another element's has that error too, and shifts between like compounds should be surer. On the molecules by which we chose the PAW files, r²SCAN's shifts differed on average from those of all-electron PySCF, whose whole core relaxes, by 0.17 eV for Mo (3%; 4 molecules; 0.04 eV in the final-state part alone), 0.03 eV for O (2%; 8 molecules; 0.05 eV in the final-state part alone), 0.05 eV for C (1%; 10 molecules; 0.03 eV in the final-state part alone), 0.34 eV for Ru (5%; 3 molecules; 0.07 eV in the final-state part alone) and 0.15 eV for Al (6%; 6 molecules; 0.09 eV in the final-state part alone). In tests on Al, Cu or Ru, a line moved by 0.02 eV on average and 0.07 at most with the holes twice as far apart, at the same coverage (6 holes, in PBEsol); by 0.01 eV on average and 0.02 at most with a finer k-mesh (6 holes, in PBEsol); by 0.04 eV on average and 0.14 at most with a cutoff of 600 eV and exact projectors (6 holes, in r²SCAN). At the top of a tall species the holes' distance moved one by 0.11 eV. No thicker slab of a metal was tested. No shift of a surface species from a free molecule was checked against measurements, and such a one also has the error of the face's vacuum level. The lines are for this coverage, and include the field of the species in the other cells. In three PBEsol tests outside metals, a quarter of the coverage moved a line by 0.14 to 0.37 eV, or 14 to 27% of the species' change to the vacuum level. A line also depends on its structure: bonds 0.02 Å shorter moved one molecule's Hf 4f by 0.22 eV.", "not_calculated": "The lines of 3 further sorts of atom in or beside the species.", "substrate": {"about": "Its own lines are of a hole in a supercell of 128 atoms of the bulk crystal, at the slab's calculated lattice. The scales' crystals have lattices of their own, so even a pure metal's line can differ a little from the one that sets its scale.", "binding_energy_eV": {"Ru 3d5/2": {"r²SCAN": 278.67, "RPBE": 278.71, "PBEsol": 278.68}, "Al 2p3/2": {"r²SCAN": 71.62, "RPBE": 71.71, "PBEsol": 71.67}}, "clean_face's_work_function_eV": {"r²SCAN": 4.75, "RPBE": 4.58, "PBEsol": 4.8}, "work_function_with_the_species_in_r²SCAN_eV": 5.58}, "lines": [{"line": "Mo 3d5/2", "atom": "Mo1", "which_is": "Mo in C5MoO5, bonded to 5 C and O, and to 2 Al of the surface", "atoms_like_it_with_itself": 1, "bond_lengths_ang": {"C": [2.0, 2.04, 2.07, 2.09, 2.54], "O": [2.33], "surface Al": [2.75, 2.8]}, "height_over_the_clean_face's_outermost_heavy_atom_ang": 2.2, "binding_energy_eV": {"r²SCAN": 227.47, "RPBE": 227.51, "PBEsol": 227.48}, "shifts": [{"from": "free Mo(CO)6's Mo bonded to 6 C", "eV": {"r²SCAN": -2.63, "RPBE": -2.62, "PBEsol": -2.51}, "initial-state_part_in_r²SCAN_eV": 0.1, "final-state_part_in_r²SCAN_eV": -2.73}], "in_r²SCAN": {"bader_charge_without_and_with_the_hole_e": [1.11, 0.74], "species'_gain_of_bader_electrons_with_the_hole": 0.98, "correction_for_the_hole's_images_already_included_eV": 0.0}}, {"line": "O 1s", "atom": "O2", "which_is": "O in C5MoO5, bonded to C, and to Ru of the surface", "atoms_like_it_with_itself": 2, "bond_lengths_ang": {"C": [1.24], "surface Ru": [2.14]}, "height_over_the_clean_face's_outermost_heavy_atom_ang": 2.1, "binding_energy_eV": {"r²SCAN": 530.76, "RPBE": 530.81, "PBEsol": 530.96}, "shifts": [{"from": "free Mo(CO)6's O bonded to C", "eV": {"r²SCAN": -4.28, "RPBE": -4.18, "PBEsol": -4.04}, "initial-state_part_in_r²SCAN_eV": -1.26, "final-state_part_in_r²SCAN_eV": -3.02}], "in_r²SCAN": {"bader_charge_without_and_with_the_hole_e": [-1.1, -0.74], "species'_gain_of_bader_electrons_with_the_hole": 0.88, "correction_for_the_hole's_images_already_included_eV": 0.0}}, {"line": "C 1s", "atom": "C3", "which_is": "C in CO, bonded to O, and to 2 Ru and Al of the surface", "atoms_like_it_with_itself": 1, "bond_lengths_ang": {"O": [1.18], "surface Ru": [1.97, 2.13], "surface Al": [2.31]}, "height_over_the_clean_face's_outermost_heavy_atom_ang": 1.5, "binding_energy_eV": {"r²SCAN": 285.49, "RPBE": 285.43, "PBEsol": 285.63}, "shifts": [{"from": "free Mo(CO)6's C bonded to O and Mo", "eV": {"r²SCAN": -3.16, "RPBE": -3.05, "PBEsol": -2.97}, "initial-state_part_in_r²SCAN_eV": -0.36, "final-state_part_in_r²SCAN_eV": -2.8}], "in_r²SCAN": {"bader_charge_without_and_with_the_hole_e": [0.53, -0.12], "species'_gain_of_bader_electrons_with_the_hole": 1.11, "correction_for_the_hole's_images_already_included_eV": 0.0}}, {"line": "C 1s", "atom": "C4", "which_is": "C in C5MoO5, bonded to O and Mo, and to 2 Ru of the surface", "atoms_like_it_with_itself": 2, "bond_lengths_ang": {"O": [1.23], "Mo": [2.04], "surface Ru": [2.15, 2.35]}, "height_over_the_clean_face's_outermost_heavy_atom_ang": 1.8, "binding_energy_eV": {"r²SCAN": 285.23, "RPBE": 285.22, "PBEsol": 285.43}, "shifts": [{"from": "free Mo(CO)6's C bonded to O and Mo", "eV": {"r²SCAN": -3.42, "RPBE": -3.26, "PBEsol": -3.18}, "initial-state_part_in_r²SCAN_eV": -0.39, "final-state_part_in_r²SCAN_eV": -3.03}], "in_r²SCAN": {"bader_charge_without_and_with_the_hole_e": [0.31, -0.33], "species'_gain_of_bader_electrons_with_the_hole": 1.0, "range_of_the_like_atoms'_initial-state_shifts_from_this_one_eV": [0.0, 0.18], "correction_for_the_hole's_images_already_included_eV": 0.0}}, {"line": "C 1s", "atom": "C5", "which_is": "C in C5MoO5, bonded to O and Mo, and to 2 Ru and Al of the surface", "atoms_like_it_with_itself": 1, "bond_lengths_ang": {"O": [1.24], "Mo": [2.09], "surface Ru": [2.16, 2.28], "surface Al": [2.22]}, "height_over_the_clean_face's_outermost_heavy_atom_ang": 1.6, "binding_energy_eV": {"r²SCAN": 285.01, "RPBE": 285.02, "PBEsol": 285.24}, "shifts": [{"from": "free Mo(CO)6's C bonded to O and Mo", "eV": {"r²SCAN": -3.64, "RPBE": -3.45, "PBEsol": -3.37}, "initial-state_part_in_r²SCAN_eV": -0.56, "final-state_part_in_r²SCAN_eV": -3.08}], "in_r²SCAN": {"bader_charge_without_and_with_the_hole_e": [0.17, -0.46], "species'_gain_of_bader_electrons_with_the_hole": 1.04, "correction_for_the_hole's_images_already_included_eV": 0.0}}, {"line": "O 1s", "atom": "O6", "which_is": "O in C5MoO5, bonded to C and Mo", "atoms_like_it_with_itself": 1, "bond_lengths_ang": {"C": [1.22], "Mo": [2.33]}, "height_over_the_clean_face's_outermost_heavy_atom_ang": 2.7, "binding_energy_eV": {"r²SCAN": 530.98, "RPBE": 531.01, "PBEsol": 531.14}, "shifts": [{"from": "free Mo(CO)6's O bonded to C", "eV": {"r²SCAN": -4.06, "RPBE": -3.98, "PBEsol": -3.85}, "initial-state_part_in_r²SCAN_eV": -1.27, "final-state_part_in_r²SCAN_eV": -2.79}], "in_r²SCAN": {"bader_charge_without_and_with_the_hole_e": [-1.16, -0.75], "species'_gain_of_bader_electrons_with_the_hole": 0.98, "correction_for_the_hole's_images_already_included_eV": 0.0}}, {"line": "O 1s", "atom": "O7", "which_is": "O in CO, bonded to C", "atoms_like_it_with_itself": 1, "bond_lengths_ang": {"C": [1.18]}, "height_over_the_clean_face's_outermost_heavy_atom_ang": 2.6, "binding_energy_eV": {"r²SCAN": 530.74, "RPBE": 530.75, "PBEsol": 530.86}, "shifts": [{"from": "free Mo(CO)6's O bonded to C", "eV": {"r²SCAN": -4.3, "RPBE": -4.24, "PBEsol": -4.13}, "initial-state_part_in_r²SCAN_eV": -1.33, "final-state_part_in_r²SCAN_eV": -2.97}], "in_r²SCAN": {"bader_charge_without_and_with_the_hole_e": [-1.11, -0.74], "species'_gain_of_bader_electrons_with_the_hole": 0.97, "correction_for_the_hole's_images_already_included_eV": 0.0}}, {"line": "C 1s", "atom": "C8", "which_is": "C in C5MoO5, bonded to O and Mo", "atoms_like_it_with_itself": 2, "bond_lengths_ang": {"O": [1.14], "Mo": [2.07]}, "height_over_the_clean_face's_outermost_heavy_atom_ang": 3.4, "binding_energy_eV": {"r²SCAN": 285.72, "RPBE": 285.56, "PBEsol": 285.78}, "shifts": [{"from": "free Mo(CO)6's C bonded to O and Mo", "eV": {"r²SCAN": -2.93, "RPBE": -2.92, "PBEsol": -2.82}, "initial-state_part_in_r²SCAN_eV": -0.49, "final-state_part_in_r²SCAN_eV": -2.44}], "in_r²SCAN": {"bader_charge_without_and_with_the_hole_e": [0.95, 0.35], "species'_gain_of_bader_electrons_with_the_hole": 0.93, "correction_for_the_hole's_images_already_included_eV": 0.0}}, {"line": "Ru 3d5/2", "atom": "Ru9", "which_is": "surface Ru bonded to 6 Al and 4 Ru, and to O and C of the species", "atoms_like_it_with_itself": 2, "bond_lengths_ang": {"Al": [2.54, 2.57, 2.6, 2.6, 2.62, 2.65], "Ru": [2.93, 3.0, 3.01, 3.04], "species O": [2.15], "species C": [2.35]}, "height_over_the_clean_face's_outermost_heavy_atom_ang": 0.1, "binding_energy_eV": {"r²SCAN": 278.89, "RPBE": 278.92, "PBEsol": 278.91}, "shifts": [{"from": "the substrate's own line", "eV": {"r²SCAN": 0.23, "RPBE": 0.21, "PBEsol": 0.22}, "initial-state_part_in_r²SCAN_eV": 0.31, "final-state_part_in_r²SCAN_eV": -0.08}], "in_r²SCAN": {"bader_charge_without_and_with_the_hole_e": [-1.43, -1.32], "range_of_the_like_atoms'_initial-state_shifts_from_this_one_eV": [0.0, 0.05], "correction_for_the_hole's_images_already_included_eV": 0.0}}, {"line": "Al 2p3/2", "atom": "Al10", "which_is": "surface Al bonded to 6 Ru and 3 Al, and to C and Mo of the species", "atoms_like_it_with_itself": 1, "bond_lengths_ang": {"Ru": [2.48, 2.51, 2.54, 2.55, 2.65, 2.66], "Al": [2.89, 2.91, 2.92], "species C": [2.22], "species Mo": [2.75]}, "height_over_the_clean_face's_outermost_heavy_atom_ang": -0.1, "binding_energy_eV": {"r²SCAN": 72.33, "RPBE": 72.38, "PBEsol": 72.34}, "shifts": [{"from": "the substrate's own line", "eV": {"r²SCAN": 0.71, "RPBE": 0.67, "PBEsol": 0.67}, "initial-state_part_in_r²SCAN_eV": 0.73, "final-state_part_in_r²SCAN_eV": -0.02}], "in_r²SCAN": {"bader_charge_without_and_with_the_hole_e": [2.02, 0.69], "correction_for_the_hole's_images_already_included_eV": 0.0}}, {"line": "Ru 3d5/2", "atom": "Ru11", "which_is": "surface Ru bonded to 6 Al and 4 Ru, and to 2 C of the species", "atoms_like_it_with_itself": 2, "bond_lengths_ang": {"Al": [2.58, 2.59, 2.65, 2.66, 2.72, 2.75], "Ru": [2.93, 2.97, 3.12, 3.13], "species C": [2.15, 2.28]}, "height_over_the_clean_face's_outermost_heavy_atom_ang": 0.2, "binding_energy_eV": {"r²SCAN": 279.11, "RPBE": 279.13, "PBEsol": 279.11}, "shifts": [{"from": "the substrate's own line", "eV": {"r²SCAN": 0.45, "RPBE": 0.43, "PBEsol": 0.43}, "initial-state_part_in_r²SCAN_eV": 0.47, "final-state_part_in_r²SCAN_eV": -0.02}], "in_r²SCAN": {"bader_charge_without_and_with_the_hole_e": [-1.14, -1.08], "range_of_the_like_atoms'_initial-state_shifts_from_this_one_eV": [0.0, 0.32], "correction_for_the_hole's_images_already_included_eV": 0.0}}, {"line": "Ru 3d5/2", "atom": "Ru12", "which_is": "surface Ru bonded to 6 Al and 4 Ru, and to C of the species", "atoms_like_it_with_itself": 2, "bond_lengths_ang": {"Al": [2.55, 2.56, 2.6, 2.6, 2.62, 2.66], "Ru": [2.91, 3.01, 3.06, 3.07], "species C": [2.13]}, "height_over_the_clean_face's_outermost_heavy_atom_ang": 0.1, "binding_energy_eV": {"r²SCAN": 278.7, "RPBE": 278.74, "PBEsol": 278.72}, "shifts": [{"from": "the substrate's own line", "eV": {"r²SCAN": 0.04, "RPBE": 0.03, "PBEsol": 0.03}, "initial-state_part_in_r²SCAN_eV": 0.04, "final-state_part_in_r²SCAN_eV": 0.0}], "in_r²SCAN": {"bader_charge_without_and_with_the_hole_e": [-1.52, -1.4], "range_of_the_like_atoms'_initial-state_shifts_from_this_one_eV": [0.0, 0.16], "correction_for_the_hole's_images_already_included_eV": 0.0}}], "agreement_of_the_functionals": {"shifts_whose_sign_they_agree_on": 11, "shifts_whose_sign_they_disagree_on": 0, "other_shifts_within_0.1_eV_of_zero_in_one_or_more": 1, "their_mean_span": "0.14 eV, or 5% of the shifts' mean size"}, "clean_face's_top_atoms'_binding_energies_in_r²SCAN_eV": ["Ru bonded to 6 Al and 4 Ru, 0.0 Å deep: 278.53", "Al bonded to 6 Ru and 4 Al, 0.0 Å deep: 71.71", "Al bonded to 8 Ru and 6 Al, 2.1 Å deep: 71.68", "Ru bonded to 8 Al and 6 Ru, 2.1 Å deep: 278.81"], "structure": {"about": "In Å, with z along the outward normal. The atoms with lines are numbered, and the rest of the species and the slab's nearest atoms follow.", "cell_ang": [[11.907, 0.0, 0.0], [-5.954, 8.42, 0.0], [0.0, 0.0, 22.0]], "atoms": ["Mo1 0.00 0.00 0.00", "O2 2.50 1.87 -0.09", "C3 -1.48 -2.88 -0.73", "C4 -1.46 1.36 -0.45", "C5 1.59 1.21 -0.61", "O6 1.45 -1.76 0.51", "O7 -1.82 -3.22 0.35", "C8 -1.59 -0.67 1.15", "Ru9 -3.00 1.90 -2.14", "Al10 1.47 -0.21 -2.31", "Ru11 -0.08 1.92 -2.00", "Ru12 -2.99 -2.38 -2.15", "C 0.37 1.05 1.67", "O 0.57 1.69 2.59", "O -2.49 1.91 -0.06", "C 1.38 -2.02 -0.68", "O -2.49 -0.75 1.84", "Ru -0.09 -2.34 -2.01", "Ru 2.83 -2.35 -2.10", "Ru 2.88 1.91 -2.19", "Al -1.52 -4.54 -2.33", "Al -1.59 -0.25 -2.28", "Ru 2.91 -0.22 -4.34", "Ru -0.07 -0.22 -4.30", "Al -4.54 3.91 -2.27", "Al -4.58 -4.38 -2.29", "Al -1.53 4.03 -2.28", "Al -1.54 1.89 -4.29", "Al -1.57 -2.34 -4.33", "Al -4.49 -0.26 -2.24", "Al -4.52 1.87 -4.32", "Al -4.53 -2.33 -4.33", "Al 1.41 1.89 -4.32", "Al 4.37 -0.24 -2.26", "Al -4.52 6.08 -4.31", "Ru -6.00 1.80 -2.26", "Ru -3.05 3.97 -4.32", "Ru -3.04 -4.46 -4.34", "Ru -3.03 -0.22 -4.33", "Ru -6.05 -2.30 -2.25", "Ru -0.07 3.98 -4.34"]}, "run_times": ["the ground state of a slab in VASP, in PBEsol and then RPBE and then r²SCAN (77 atoms): 1,163 s on 16 vCPUs (AMD EPYC).", "a core hole of a slab in VASP, in PBEsol and then RPBE and then r²SCAN, 12 runs (77 atoms): 808 to 1,483 s each on 16 vCPUs (AMD EPYC, Intel Xeon)."]}